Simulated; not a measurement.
{"material": "amorphous Hf₅₂La₃₇Al₁₁ oxide", "nominal_atomic_percent": {"Al": 3.99, "Hf": 18.84, "La": 13.41, "O": 63.77}, "how_its_cells_were_made": "The learned potential PET-MAD-S 1.6 cooled 6 melts of about 101 atoms (starting temperature 4200 to 4500 K) at 93 to 98 K/ps, with its pressure corrected to DFT's, to 45% of their starting temperature, and then to 300 K in a few ps. VASP, in r²SCAN+rVV10 without spin, then relaxed each glass's atoms and volume at 0 K. Springs kept the hot anions from pairing. So fast a quench leaves more disorder than a real glass has, and the composition may really crystallise or unmix.", "cell": "Number 4 of 6. One cell's values scatter about the glass's.", "atoms_in_the_cell": {"Al": 4, "Hf": 19, "La": 14, "O": 65}, "structure": {"method": "A learned potential's quench, last relaxed in r²SCAN+rVV10 by our DFT code.", "cubic_cell_side_angstrom": 11.33, "positions_angstrom": {"Al": [[7.96, 5.4, 7.09], [10.04, 5.29, 5.53], [6.7, 11.28, 2.37], [7.93, 4.36, 9.75]], "Hf": [[5.98, 6.8, 8.83], [10.7, 6.99, 2.95], [1.81, 8.43, 1.68], [0.1, 10.42, 10.65], [4.86, 6.82, 5.96], [5.59, 11.2, 10.54], [8.44, 0.26, 5.2], [6.96, 6.47, 3.37], [3.77, 4.32, 4.27], [5.34, 10.26, 7.45], [1.56, 7.37, 5.57], [2.17, 5.39, 0.28], [11.24, 10.49, 6.72], [0.17, 2.07, 0.37], [10.29, 5.0, 0.79], [8.59, 1.58, 0.17], [2.38, 5.04, 7.91], [5.02, 1.54, 4.59], [4.93, 8.5, 0.92]], "La": [[0.9, 2.46, 4.65], [10.29, 2.88, 7.81], [2.48, 0.98, 8.43], [8.56, 10.52, 8.7], [2.98, 8.25, 9.4], [8.49, 8.31, 5.71], [5.7, 3.66, 0.88], [5.53, 3.17, 7.95], [8.62, 3.22, 3.49], [8.54, 8.81, 1.15], [10.95, 10.94, 3.0], [3.15, 1.13, 1.7], [3.23, 10.1, 4.35], [10.44, 7.06, 8.9]], "O": [[4.39, 3.09, 5.78], [4.06, 6.35, 8.17], [10.28, 0.21, 0.76], [4.05, 10.02, 11.1], [8.75, 7.6, 3.4], [1.16, 9.37, 5.64], [5.11, 0.15, 3.06], [1.02, 3.68, 7.38], [6.34, 10.11, 1.05], [9.57, 0.63, 6.99], [3.44, 8.14, 5.55], [6.33, 5.07, 9.85], [7.98, 3.83, 8.03], [9.96, 10.12, 5.1], [9.86, 5.45, 7.28], [0.64, 3.98, 0.06], [1.96, 4.19, 3.68], [3.43, 3.43, 8.59], [7.96, 6.9, 8.18], [6.4, 7.7, 4.92], [7.35, 10.38, 6.53], [7.05, 1.74, 4.95], [9.73, 3.02, 1.19], [6.15, 5.45, 6.98], [1.27, 8.91, 11.0], [7.65, 0.12, 10.63], [9.79, 9.26, 10.35], [5.22, 7.69, 10.39], [4.94, 1.48, 0.2], [2.92, 1.18, 4.11], [7.16, 4.7, 2.45], [1.06, 0.83, 6.54], [4.74, 2.96, 3.08], [0.46, 10.64, 8.73], [3.73, 8.73, 2.48], [7.43, 1.5, 1.85], [5.03, 5.84, 4.04], [1.49, 0.82, 10.83], [8.27, 5.55, 5.26], [10.01, 8.93, 7.52], [9.42, 6.77, 0.95], [1.37, 7.56, 3.47], [7.47, 2.94, 10.64], [4.71, 11.32, 5.85], [7.96, 10.59, 3.39], [10.15, 1.77, 10.04], [1.81, 10.39, 2.28], [3.47, 4.06, 0.77], [1.82, 5.84, 9.72], [10.9, 8.83, 1.97], [3.4, 10.15, 8.12], [3.13, 7.21, 0.55], [1.19, 6.97, 7.51], [0.62, 6.32, 1.27], [2.96, 5.6, 5.88], [6.48, 7.48, 1.74], [10.26, 3.59, 5.37], [5.51, 8.24, 7.33], [9.87, 1.32, 4.15], [0.83, 1.73, 2.21], [6.39, 9.86, 9.14], [10.16, 5.04, 2.88], [9.48, 5.0, 10.2], [10.89, 6.73, 5.04], [5.17, 0.81, 8.65]]}}, "density": {"method": "The volume that VASP's r²SCAN+rVV10 gave after the learned potential's quench.", "known_error": "It was 4% from the measured density (root mean square) in 45 oxide glasses and dense films.", "g_per_cm3": 7.4}, "thermal_conductivity": {"method": "Calculated by the harmonic theory of Allen and Feldman, in r²SCAN+rVV10 without spin, by our plane-wave PAW DFT code. That relaxed the cell's atoms again at its volume, to 0.003 eV/Å, and found its force constants by perturbation theory, at 500 eV and Γ. They were interpolated to 4×4×4 wavevectors, with the long-ranged forces of the Born charges. A mode's diffusivity sums its couplings to the others by the heat flux, and we gave that sum's delta function a Gaussian's standard deviation of 0.97 meV, which is four spacings of the lower half of the modes. The modes have Bose–Einstein statistics, and the structure is frozen at every temperature. Anharmonicity, the long free paths of sound waves, any electrons' heat and a film's interfaces are left out.", "known_error": "It usually reads low, and it failed its check on films. For about 55 bulk oxide glasses at room temperature, it gave a median 0.8 of the measured value, and 0.65 to 1.1 for eight in ten. About a quarter of those were measured as diffusivities, which we multiplied by our own heat capacities. For 19 oxide and nitride films the median was 0.8 too, but that range was 0.5 to 1.6, and it predicted the changes between one laboratory's films no better than assuming none. In–Zn and In–Ga–Zn oxides read 0.45 to 0.75, and no oxide of Hf or Zr could be checked. Other temperatures are nearly unchecked, and the cold values can be much lower still, as Si₃N₄'s was at 100 K.", "at_300_k_w_per_m_k": 0.741, "along_x_y_and_z_at_300_k_w_per_m_k": [0.753, 0.725, 0.743], "by_temperature_w_per_m_k": {"100 K": 0.384, "150 K": 0.519, "200 K": 0.619, "250 K": 0.69, "300 K": 0.741, "400 K": 0.803, "500 K": 0.838, "600 K": 0.859}}, "dielectric_response": {"method": "Perturbation theory in r²SCAN+rVV10 by our DFT code, on a shifted 2×2×2 mesh, with the ions' part from the harmonic modes at Γ. One soft mode can dominate that part in a cell.", "known_error": "These weren't themselves checked against measurements. In 356 oxide cells both constants were a median 2% above those of a method in VASP, whose static constant erred by about 25% against measured oxides. That one was 1.6 to 1.8 times too high for five of nine films with much La or Zr, and only 0.4 to 0.6 of the four highest measured constants, those of Nb₂O₅, SrTa₂O₆, LaLuO₃ and a bismuth borate.", "electronic_dielectric_constant": 4.06, "static_dielectric_constant": 22.3, "mean_born_charges_e": {"Al": 2.78, "Hf": 4.83, "La": 4.19, "O": -2.49}}, "run_times": ["r²SCAN+rVV10 relaxation, perturbation theory with a field and Allen–Feldman sums in our DFT code (102 atoms): 1,234 s on 16 vCPUs (AMD EPYC)."]}